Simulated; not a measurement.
{"formula": "(NH4)(N3)", "space_group": "Pmna", "property": "Bader charges", "method": {"name": "r²SCAN+rVV10, with Bader's analysis of the density", "program": "our DFT code", "known_error": "In our tests on over 100 crystals, our DFT code's and VASP's mean charges of an element differed by 0.01 e in the median, and by about 0.3 e at most, in perchlorates, where our DFT code's match a calculation with all the electrons."}, "notes": ["Sites are numbered by element in the order of the structure's list, and are given only where an element's atoms differ by 0.05 e or more.", "A Bader charge is not an oxidation state: in a salt it's usually smaller, and in an alloy it also counts how the atoms share the space.", "Our own script averages the atoms' charges, and gives any maximum of the density on a bond between two like atoms of a non-metal or metalloid to those atoms.", "The remaining notes are on the crystal's structure and ground state.", "r²SCAN makes azides too stable beside N₂. So an azide can seem stable though the real one would release energy by giving off N₂.", "In a crystal of molecules, the gap in r²SCAN+rVV10 was typically 35 to 45% narrower than by G₀W₀ in our tests."], "structure": {"cell": {"a": 8.833, "b": 3.68, "c": 8.565}, "sites": [["N", "2a", 0, 0, 0], ["N", "2b", 0.5, 0, 0], ["N", "4e", 0.133, 0, 0], ["N", "4g", 0.25, 0.4568, 0.25], ["N", "4h", 0, 0.1017, 0.63], ["H", "8i", 0.1632, 0.3815, 0.708], ["H", "8i", 0.2097, 0.2945, 0.1605]], "relaxed_in": "r²SCAN+rVV10", "starting_structure": "a measured one from the Crystallography Open Database"}, "values": {"mean_charges_e": {"N": -0.5, "H": 0.5}, "charges_of_unlike_sites_e": {"N1": -0.23, "N2": -0.23, "N3": -0.28, "N4": -1.2, "N5": -0.28}, "mean_basin_volumes_Å3": {"N": 14.8, "H": 2.6}}, "ground_state": {"method": "r²SCAN+rVV10", "program": "our DFT code", "energy_above_hull_meV_per_atom": 178, "magnetic_order": "none"}, "notes_on_the_results": {"notes": ["The remaining notes are on the crystal's structure and ground state.", "Its volume ends 5% smaller than in the measured structure from which it began. The calculation leaves out thermal and zero-point expansion."]}, "run_times": {"this_property": ["Our DFT code, r²SCAN+rVV10 single point with Bader charges (32 atoms, 126 k-points): 6 s on 16 vCPUs (AMD EPYC)."]}}